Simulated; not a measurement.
{"formula": "RbMnSb", "space_group": "P4/nmm", "property": "phonon spectrum", "method": {"name": "harmonic phonons by finite displacements in r²SCAN+rVV10", "program": "The DFT code for the forces and phonopy 4.13 for the interpolation, with our own scripts for the force constants and sums", "known_error": "In our tests of r²SCAN on magnetic insulators, mostly with a U, the highest optical frequency at Γ, without any longitudinal shift, was typically 1% from the measured one and at worst 35% (17 crystals), and the entropy, which lacks the spins' part, up to 22% too low (4)."}, "notes": ["The force constants are from frozen waves at 6 distinct wavevectors, on a superlattice that is at least 9 Å across.", "The LO–TO splitting is from Born charges and ε∞ found by perturbation theory with PBEsol+U, on the crystal as relaxed in PBEsol+U, with a U of 3.9 eV on Mn, so the longitudinal modes and the highest frequency are less sure than the rest.", "The optical frequencies at Γ are without the shift of the longitudinal modes.", "On a superlattice under 10 Å across the displacements may be off by 5% or more, since it has few of the long waves on which they rest.", "The sums over the modes are given whether or not the crystal survives to each temperature, and leave out anharmonicity, thermal expansion and the spins' part.", "An instability between the calculated wavevectors could be missed, as could a weak one to a uniform strain.", "The Debye temperature is that of a Debye spectrum with the same mean frequency, and can lie far from the usual one, which rests on the sound waves.", "The dispersion's lines are in the reciprocal axes of the conventional cell, and run from Γ up to the wave that doubles the primitive cell. A point with * is interpolated, which is least sure for the lowest branches, and can make a real mode imaginary. At ζ = 0 the longitudinal modes have their shift for that direction. On a superlattice under 10 Å across, a low mode with * can be off by half or more, as one was in our test of HfVGe.", "The values leave out spin–orbit coupling.", "The remaining notes are on the crystal's structure and ground state.", "Without a U, the gap in r²SCAN+rVV10 of a compound with moments on an open d shell can be several times too narrow.", "With spin–orbit coupling a gap in r²SCAN+rVV10 is usually too narrow, so it needn't be nearer the real one than the gap without.", "r²SCAN+rVV10 can choose the wrong magnetic order, or give one to a crystal that really has none."], "structure": {"origin_choice": 2, "cell": {"a": 4.694, "c": 8.447}, "sites": [["Rb", "2c", 0.25, 0.25, 0.3524], ["Mn", "2a", 0.75, 0.25, 0], ["Sb", "2c", 0.25, 0.25, 0.8187]], "relaxed_in": "r²SCAN+rVV10", "starting_structure": "a measured one from the Crystallography Open Database"}, "values": {"has_imaginary_modes": false, "highest_frequency_cm-1": 197, "optical_frequencies_at_gamma_cm-1": [63, 63, 83, 86, 88, 88, 90, 90, 119, 147, 167, 167, 170, 170, 194], "highest_longitudinal_frequency_at_gamma_cm-1": 197, "frequencies_at_zone_boundary_cm-1": {"Z": [18, 18, 41, 58, 58, 73, 88, 88, 92, 92, 93, 124, 147, 167, 167, 170, 170, 196], "R": [53, 53, 68, 68, 68, 68, 76, 76, 103, 103, 117, 117, 154, 154, 168, 168, 183, 183], "X": [57, 57, 68, 68, 75, 75, 76, 76, 94, 94, 118, 118, 153, 153, 168, 168, 183, 183], "A": [64, 64, 70, 70, 77, 77, 89, 89, 96, 96, 128, 128, 143, 143, 165, 165, 183, 183], "M": [65, 65, 74, 74, 79, 79, 85, 85, 92, 92, 128, 128, 143, 143, 165, 165, 183, 183]}, "dispersion_cm-1": {"(ζ, 0, 0)": {"ζ = 0": [0, 0, 0, 63, 63, 83, 86, 88, 90, 90, 91, 119, 147, 167, 167, 169, 191, 194], "ζ = 1/8*": [17, 20, 30, 64, 66, 77, 85, 87, 89, 95, 95, 119, 147, 166, 167, 169, 190, 192], "ζ = 1/4*": [35, 38, 55, 66, 67, 72, 84, 86, 93, 94, 100, 121, 146, 164, 167, 169, 188, 188], "ζ = 3/8*": [50, 55, 60, 67, 70, 79, 80, 81, 86, 99, 108, 123, 148, 160, 167, 168, 184, 184], "ζ = 1/2": [57, 57, 68, 68, 75, 75, 76, 76, 94, 94, 118, 118, 153, 153, 168, 168, 183, 183]}, "(ζ, ζ, 0)": {"ζ = 0": [0, 0, 0, 63, 63, 83, 86, 88, 90, 90, 91, 119, 147, 167, 167, 169, 191, 194], "ζ = 1/8*": [24, 28, 41, 66, 67, 74, 84, 88, 94, 94, 95, 119, 144, 165, 168, 171, 189, 191], "ζ = 1/4*": [47, 50, 58, 68, 75, 83, 87, 89, 90, 92, 104, 120, 138, 159, 170, 172, 184, 186], "ζ = 3/8*": [62, 63, 64, 72, 78, 81, 82, 91, 94, 95, 118, 123, 139, 150, 167, 168, 182, 184], "ζ = 1/2": [65, 65, 74, 74, 79, 79, 85, 85, 92, 92, 128, 128, 143, 143, 165, 165, 183, 183]}, "(0, 0, ζ)": {"ζ = 0": [0, 0, 0, 63, 63, 83, 88, 88, 90, 90, 102, 119, 147, 167, 167, 169, 169, 197], "ζ = 1/8*": [7, 7, 14, 62, 62, 82, 88, 88, 91, 91, 100, 120, 147, 167, 167, 170, 170, 197], "ζ = 1/4*": [12, 12, 26, 60, 60, 80, 88, 88, 92, 92, 96, 122, 147, 167, 167, 170, 170, 197], "ζ = 3/8*": [17, 17, 37, 58, 58, 76, 88, 88, 92, 92, 94, 123, 147, 167, 167, 170, 170, 196], "ζ = 1/2": [18, 18, 41, 58, 58, 73, 88, 88, 92, 92, 93, 124, 147, 167, 167, 170, 170, 196]}}, "density_of_states": {"bin_width_cm-1": 10, "percent_of_modes": [0, 0, 1, 2, 3, 7, 9, 12, 11, 11, 3, 3, 5, 1, 5, 3, 10, 3, 10, 1]}, "mean_frequency_cm-1": 109, "mean_frequency_by_element_cm-1": {"Rb": 78, "Mn": 145, "Sb": 105}, "debye_temperature_of_the_mean_frequency_K": 210, "widest_gap_cm-1": 10, "branch_groups": [{"branches": 12, "range_cm-1": [0, 128], "kinetic_energy_percent": {"Rb": 49, "Sb": 38, "Mn": 12}}, {"branches": 6, "range_cm-1": [138, 197], "kinetic_energy_percent": {"Mn": 75, "Sb": 23}}], "zero_point_energy_meV_per_atom": 20.3, "vibrational_free_energy_meV_per_atom": {"50 K": 19, "100 K": 12, "200 K": -16, "298 K": -56, "600 K": -223, "1000 K": -504}, "vibrational_entropy_J_per_K_mol_atoms": {"50 K": 7.4, "100 K": 18.9, "200 K": 34.2, "298 K": 43.7, "600 K": 60.9, "1000 K": 73.6}, "isochoric_heat_capacity_J_per_K_mol_atoms": {"50 K": 12.5, "100 K": 20.0, "200 K": 23.5, "298 K": 24.3, "600 K": 24.8, "1000 K": 24.9}, "isochoric_specific_heat_at_298_K_J_per_g_K": 0.278, "mean_on_site_force_constant_N_per_m": {"Rb": 33, "Mn": 74, "Sb": 93}, "rms_displacement_along_one_axis_at_298_K_Å": {"Rb": 0.137, "Mn": 0.116, "Sb": 0.11}, "rms_displacement_along_one_axis_at_0_K_Å": {"Rb": 0.052, "Mn": 0.05, "Sb": 0.041}, "rms_displacement_by_axis_at_298_K_Å": {"Rb": {"c": 0.141, "perpendicular to c": 0.135}, "Mn": {"c": 0.117, "perpendicular to c": 0.115}, "Sb": {"c": 0.118, "perpendicular to c": 0.105}}}, "ground_state": {"method": "r²SCAN+rVV10", "program": "dft", "energy_above_hull_meV_per_atom": 0, "magnetic_order": "antiferromagnetic"}, "notes_on_the_results": {"notes": ["The zone's boundary is listed only where a wave doubles the cell. The softest mode there has 51% of its kinetic energy on Sb, 26% on Rb and 23% on Mn, and moves the atoms mostly perpendicular to c.", "The forces are those of its calculated antiferromagnetic order at 0 K."]}, "run_times": {"this_property": ["r²SCAN+rVV10 single point (12 atoms, 64 k-points, spin-polarised): 18 s on 4 vCPUs (AMD EPYC).", "r²SCAN+rVV10 single point, 19 runs (spin-polarised): from 8 s (12 atoms, 64 k-points) to 49 s (24 atoms, 32 k-points) on 16 vCPUs, summing to 8.9 min.", "PBEsol+U single point, 2 runs (12 atoms, spin-polarised): 10 s (32 k-points) and 22 s (128 k-points) on 4 vCPUs (Intel Xeon).", "PBEsol+U relaxation (12 atoms, 32 k-points, spin-polarised, 5 steps): 20 s on 4 vCPUs (Intel Xeon).", "PBEsol+U single point with band energies (12 atoms, 128 k-points, bands at 26 k-points, spin-polarised): 9 s on 16 vCPUs (Intel Xeon).", "PBEsol+U single point with band energies (12 atoms, 128 k-points, bands at 3 k-points, spin-polarised): 17 s on 4 vCPUs (Intel Xeon).", "PBEsol+U DFPT permittivity and Born charges with their ground state (12 atoms, 64 k-points, 300-point k-mesh for the density and further k-points of its own for the field's response, spin-polarised): 2.1 min on 32 vCPUs (Intel Xeon).", "phonopy, phonon spectrum and thermal properties from given force constants (6 atoms): 1 s on 4 vCPUs (AMD EPYC).", "phonopy, phonon density of states from given force constants (6 atoms): 2 s on 4 vCPUs (AMD EPYC).", "phonopy, phonon dispersion from given force constants (6 atoms): 1 s on 4 vCPUs (AMD EPYC).", "Together these used 3.6 vCPU-hours."]}}